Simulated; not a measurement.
{"material": "amorphous Si₈₁H₁₉ at 2.246 g/cm³", "nominal_atomic_percent": {"H": 19.0, "Si": 81.0}, "how_its_cells_were_made": "Learned potentials (NEPs) cooled 6 melts of about 116 atoms (starting temperature 1900 to 2200 K) at 4.2 to 19 K/ps, at the stated density. Of several coolings of each, the amorphous one of lowest energy was annealed by the learned potential PET-MAD. The amorphous ones were 4 from NEP89 and 2 from the NEP fitted to PBEsol. VASP, in r²SCAN+rVV10 without spin, then relaxed each glass's atoms at 0 K. Springs hindered gas molecules from forming while it was hot. The density is an input. So fast a quench leaves far more dangling bonds than a real film has, and the composition may really crystallise or unmix.", "cell": "Number 4 of 6. One cell's values scatter about the glass's.", "atoms_in_the_cell": {"H": 22, "Si": 94}, "structure": {"method": "A learned potential's quench, last relaxed in r²SCAN+rVV10 by our DFT code.", "cubic_cell_side_angstrom": 12.532, "positions_angstrom": {"H": [[1.9, 10.4, 4.84], [0.55, 3.15, 12.16], [10.8, 3.03, 0.15], [11.62, 0.46, 5.97], [0.72, 12.37, 2.98], [2.82, 0.41, 6.51], [0.45, 3.58, 2.01], [10.93, 3.13, 3.15], [10.15, 1.83, 6.61], [5.88, 1.37, 4.69], [4.56, 11.8, 5.85], [0.11, 10.06, 3.96], [11.74, 1.0, 3.67], [1.48, 2.07, 1.74], [0.63, 0.47, 7.74], [2.1, 1.37, 12.18], [9.3, 4.36, 12.31], [11.1, 0.02, 2.17], [2.63, 2.92, 3.44], [12.53, 2.63, 5.56], [3.22, 9.95, 6.26], [2.11, 0.81, 10.04]], "Si": [[8.92, 1.99, 9.42], [11.47, 8.28, 8.05], [2.5, 6.06, 1.68], [8.1, 7.49, 6.93], [5.96, 6.64, 6.52], [10.31, 6.43, 4.62], [1.61, 11.6, 2.07], [10.59, 9.69, 0.65], [5.35, 4.66, 0.49], [5.97, 0.38, 7.62], [1.59, 3.88, 9.32], [2.65, 2.29, 0.86], [5.51, 4.54, 9.46], [2.21, 10.36, 9.01], [7.43, 5.5, 10.3], [5.8, 4.45, 7.16], [11.86, 4.27, 9.83], [6.55, 2.81, 12.21], [6.06, 10.54, 7.76], [3.91, 9.79, 7.56], [8.23, 10.81, 10.62], [4.49, 0.98, 1.3], [1.51, 7.18, 5.03], [8.42, 3.56, 11.07], [4.89, 2.42, 10.48], [3.66, 3.8, 4.08], [4.34, 6.53, 9.79], [3.9, 3.39, 6.35], [11.38, 10.31, 6.93], [10.1, 8.55, 3.65], [0.43, 11.57, 8.13], [8.73, 8.87, 1.78], [1.08, 7.27, 11.0], [6.75, 9.35, 9.69], [9.48, 2.9, 7.4], [2.85, 1.94, 9.4], [11.88, 0.38, 11.72], [6.72, 1.32, 9.6], [8.61, 4.81, 4.44], [11.46, 11.6, 9.9], [4.56, 9.14, 3.83], [3.23, 6.06, 3.9], [11.56, 6.26, 11.07], [9.31, 11.41, 6.98], [10.31, 6.66, 6.86], [8.73, 0.18, 4.85], [2.04, 4.52, 7.18], [11.02, 0.13, 4.65], [6.38, 2.15, 1.91], [7.92, 6.73, 1.41], [3.13, 4.47, 0.12], [11.0, 4.57, 7.65], [11.77, 2.71, 11.59], [8.33, 12.45, 0.95], [0.09, 4.05, 6.01], [8.05, 7.47, 9.22], [4.98, 10.05, 1.73], [3.89, 9.34, 12.37], [7.66, 3.55, 6.18], [7.23, 10.59, 1.96], [9.5, 3.36, 2.81], [12.43, 5.64, 4.3], [2.15, 6.84, 7.2], [9.37, 12.23, 9.15], [9.49, 5.05, 1.21], [4.24, 7.54, 7.74], [3.85, 11.85, 2.68], [5.07, 11.29, 4.56], [6.49, 6.5, 12.2], [5.29, 7.04, 4.37], [7.35, 10.92, 4.29], [10.34, 9.84, 10.96], [11.47, 6.14, 0.85], [10.59, 11.98, 0.9], [3.74, 1.25, 7.34], [1.49, 12.33, 12.41], [10.21, 7.81, 9.95], [11.33, 10.31, 4.61], [8.31, 1.36, 2.73], [7.04, 0.02, 11.54], [1.17, 9.29, 2.07], [3.03, 11.12, 11.14], [11.7, 8.2, 1.96], [2.25, 9.15, 4.1], [5.35, 8.17, 11.1], [4.74, 0.2, 11.63], [7.76, 9.75, 6.35], [2.13, 8.01, 0.44], [0.48, 5.05, 2.14], [2.49, 5.48, 10.69], [5.53, 4.09, 2.74], [1.14, 8.2, 8.86], [6.91, 5.85, 3.29], [6.98, 1.39, 5.72]]}}, "density": {"method": "It's an input.", "g_per_cm3": 2.25}, "pressure": {"method": "The static pressure at that density, in r²SCAN+rVV10 by our DFT code.", "known_error": "It was within 1.5 GPa of VASP's in 19 films. It depends on the quench, and isn't a prediction of a deposited film's stress.", "gpa": 5.1}, "thermal_conductivity": {"method": "Calculated by the harmonic theory of Allen and Feldman, in r²SCAN+rVV10 without spin, by our plane-wave PAW DFT code. That relaxed the cell's atoms again at its volume, to 0.003 eV/Å, and found its force constants by perturbation theory, at 500 eV and the k-point (¼, ¼, ¼). They were interpolated to 4×4×4 wavevectors. The long-ranged forces of the Born charges are left out in this cell, where the filled and empty levels at that k-point, which may be a defect's, lie within 0.5 eV, and the levels there are smeared by 0.05 eV. A mode's diffusivity sums its couplings to the others by the heat flux, and we gave that sum's delta function a Gaussian's standard deviation of 1.2 meV, which is four spacings of the lower half of the modes. The modes have Bose–Einstein statistics, and the structure is frozen at every temperature. Anharmonicity, the long free paths of sound waves, any electrons' heat and a film's interfaces are left out.", "known_error": "It failed its check, and can read far too low. For 17 films of silicon nitride, silicon and carbon at room temperature, it gave a median 0.7 of the measured value, and 0.4 to 1.0 for eight in ten. It told them apart no better than one constant does. Hydrogenated silicon came out at a third of the measured value, and a bulk diamond-like carbon at under a tenth. Three carbon films read 0.8 to 1.5 at room temperature, and 0.4 to 0.9 at 100 K.", "cautions": ["Some of these results are doubtful; see the notes after them."], "at_300_k_w_per_m_k": 0.606, "along_x_y_and_z_at_300_k_w_per_m_k": [0.579, 0.611, 0.626], "by_temperature_w_per_m_k": {"100 K": 0.371, "150 K": 0.477, "200 K": 0.541, "250 K": 0.58, "300 K": 0.606, "400 K": 0.634, "500 K": 0.649, "600 K": 0.657}, "notes_on_the_results": {"cautions": ["In this cell, halving or doubling the Gaussian changes the value at 100 K by 12%."]}}, "run_times": ["r²SCAN+rVV10 relaxation, perturbation theory and Allen–Feldman sums in our DFT code (116 atoms): 1,560 s on 16 vCPUs (AMD EPYC)."]}